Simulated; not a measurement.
{"material": "amorphous SiO₂/largely crystalline HfO₂ with an oxide layer of C, at 10.9×10¹⁴ cations/cm²", "family": "thinner and thicker dipole layers between amorphous silica and largely crystalline hafnia", "design": {"dopant": "C", "codopant": null, "share": 50, "cations": 12}, "added_cations_1e14_per_cm2": {"C": 10.88}, "method": "Learned potentials made this structure. NEP89 quenched the two films, and PET-MAD relaxed them, and then, with every mass set to 25 u, melted the middle of the stack at 5000 K, held it at 3200 K for 4.5 ps, cooled it to 1400 K in 9 ps and then to 100 K, and relaxed it. r²SCAN at 500 eV (PAW, Γ point, dipole correction) then relaxed it for up to 12 steps, towards 0.12 eV/Å. Atoms tagged 0 stayed where the potentials put them, and those tagged 2 moved as one body. The undoped stacks' and crystalline oxides' values were calculated beforehand in the DFT code, with the same PAW files. A threshold shift is the vacuum step of a blank, which is the same stack with a layer of HfO₂, less this stack's. In trials with C alone, at eight cations a cell, no chain of bonds joined the silica to the hafnia in 12 of 16 cells. The shift of such a cell is that of two separate faces with the oxide between them, and not of a bonded gate stack. About half of the carbon was free CO₂. The blank's layer has as many cations as this one. What HSE06 adds to the blank is taken from a blank with eight. No cell was tested for whether bonds still join the silica to the hafnia.", "check_against_measurements": "At this dose the method failed its check. With La, Al and Y, mean shifts from the blank were 0.37 V off, where predicting no shift gives 0.29, though the three came out in the measured order. From the stack with no layer, which wasn't the check's zero, they were 0.20 V off. The measured values were interpolated or scaled from other doses, and the other elements and quantities are unchecked at this one. No measured shift was compared for C.", "limits": "There is no silicon channel, gate metal or fixed charge, and the layer was put at the interface by hand. The potentials have no explicit long-range electrostatics. PET-MAD's energies favour large dipoles more than r²SCAN's do, so it probably exaggerates differences between layers. The slab's free faces can set its gap. The melt's height is fixed by an assumed volume for each oxide, which the added thickness mostly repeats.", "note": "This is one small glass. Its step scatters from glass to glass by 0.6 to 1.2 V, depending on the layer, so only the mean of many is a prediction. A state's shares are as the DFT code divides it among the atoms, and another division would give other shares.", "zero_of_the_shifts": "The blank only adds HfO₂ to HfO₂, which should shift nothing, yet its vacuum step lies 0.41 ± 0.05 V from that of the stack with no layer, for an unknown cause. So the zero of these shifts is unsure by about that much, and those from the blank were mostly more negative than the measured ones.", "r2SCAN": {"vacuum_step_hafnia_less_silica_eV": 0.574, "slab_gap_eV": 3.226, "highest_filled_state_shares": {"O": 0.94, "Si": 0.0, "Hf": 0.06, "C": 0.0}, "lowest_empty_state_shares": {"O": 0.67, "Si": 0.28, "Hf": 0.0, "C": 0.04}, "threshold_shift_V": -2.434, "largest_force_left_eV_per_angstrom": 1.035, "dopants": {"C": {"effective_coordination_number": 1.92, "oxygen_bond_angstrom": 1.157, "share_of_its_oxygens_on_Si": 0.0, "share_of_its_oxygens_on_Hf": 0.13}}, "Si_O_Si_bridges": 48, "oxygens_on_one_Si": 0, "O_O_bonds": 1}, "structure_from_the_learned_potentials": {"cell_angstrom": [10.5, 10.5, 32.0], "elements": "O Si O O O O Si O O O Si O O Si O O Si Si Si O O Si O O O Si Si O Si O O O Si O O Si Si O O Si O Si O Si O O O O Si Si O O Si O O Si O O Si O O O O O O O Si O O O Si O O O Hf O O O O O Hf O O Hf O O Hf O O O Hf O O O Hf O O O Hf O Hf O O O O O O O O O O O Hf O O Hf Hf Hf O O Hf O O Hf Hf Hf Hf Hf Hf Hf O O O Hf Hf Hf O O O O O O Hf O O O O O O O O O C C C C O C O O O O O O O C O O C O C C O C C O O O O C", "tags": "010010001011001101110100101100110100100110001000000100100001011101101111112212221112112212212112212111222112122222112122222121222111111121111212111111111111111111111111111111111111", "positions_angstrom": [[7.891, 5.193, 6.263], [9.345, 1.798, 10.325], [6.822, 0.282, 7.993], [1.609, 0.13, 7.943], [1.868, 1.577, 10.227], [0.536, 1.276, 5.822], [8.693, 3.921, 6.927], [8.406, 7.182, 7.964], [3.516, 9.021, 11.918], [0.491, 7.145, 7.857], [8.823, 4.687, 10.039], [7.818, 1.712, 9.808], [2.058, 3.404, 5.313], [9.74, 7.282, 8.903], [9.689, 6.093, 10.049], [7.084, 8.939, 9.852], [4.563, 2.6, 8.202], [2.387, 8.005, 11.328], [3.284, 5.126, 11.411], [7.301, 5.013, 10.524], [5.439, 8.671, 7.696], [9.976, 9.353, 11.118], [3.94, 5.146, 5.174], [1.858, 6.798, 5.584], [3.047, 5.243, 9.806], [4.308, 0.776, 5.873], [6.042, 5.985, 10.878], [0.924, 8.722, 11.61], [6.03, 9.64, 8.847], [7.02, 7.79, 5.79], [6.042, 9.793, 12.106], [3.968, 1.12, 11.832], [7.302, 1.797, 8.259], [9.849, 8.736, 9.615], [4.41, 7.724, 5.428], [0.564, 7.515, 6.26], [7.112, 8.72, 11.466], [9.622, 7.086, 5.632], [4.414, 2.258, 5.124], [3.164, 2.244, 10.961], [9.825, 0.502, 11.219], [1.221, 1.483, 8.746], [6.127, 2.892, 8.299], [3.434, 6.524, 5.91], [4.891, 5.209, 11.74], [3.928, 3.719, 7.247], [5.436, 10.142, 5.516], [4.317, 1.161, 7.465], [8.194, 6.815, 6.384], [3.628, 3.622, 5.658], [8.135, 2.38, 6.975], [2.535, 6.49, 12.017], [0.884, 2.815, 6.242], [3.536, 6.479, 7.52], [10.135, 1.554, 8.942], [1.424, 10.497, 6.322], [8.848, 4.271, 8.488], [2.868, 0.084, 5.585], [5.616, 8.594, 6.079], [9.472, 3.377, 10.841], [0.703, 9.109, 6.003], [6.606, 7.216, 11.767], [2.818, 3.61, 11.809], [4.827, 10.162, 9.82], [10.112, 3.799, 6.154], [4.08, 2.667, 9.714], [3.67, 6.568, 9.099], [1.507, 2.741, 7.758], [5.248, 6.586, 9.573], [8.656, 8.869, 11.964], [4.583, 10.158, 11.438], [2.801, 7.802, 9.754], [1.281, 8.922, 21.182], [6.617, 6.103, 23.198], [10.133, 0.626, 25.346], [8.385, 10.01, 25.06], [10.142, 0.876, 23.208], [6.633, 9.688, 26.871], [8.384, 7.286, 24.867], [8.381, 2.036, 24.86], [10.131, 4.852, 21.578], [3.067, 4.769, 19.143], [0.983, 6.519, 17.798], [4.882, 8.54, 26.448], [10.14, 6.12, 23.188], [2.992, 8.098, 15.458], [1.382, 8.542, 26.452], [1.382, 4.763, 25.062], [1.358, 0.895, 21.22], [4.882, 10.011, 25.057], [8.382, 3.287, 26.446], [6.623, 3.379, 22.999], [8.383, 4.761, 25.06], [6.7, 5.319, 19.127], [8.387, 7.524, 22.716], [3.134, 1.995, 26.816], [3.137, 7.246, 26.824], [4.885, 0.748, 21.286], [6.632, 5.875, 25.351], [1.368, 3.678, 21.205], [10.13, 10.083, 21.636], [8.434, 0.907, 21.236], [4.88, 4.763, 25.061], [6.629, 7.247, 26.819], [6.632, 1.995, 26.814], [3.13, 6.116, 23.201], [7.627, 10.387, 18.092], [4.879, 7.287, 24.864], [6.615, 8.643, 22.915], [4.88, 2.037, 24.86], [10.129, 1.994, 26.819], [1.382, 10.012, 25.059], [3.132, 0.626, 25.345], [1.379, 7.289, 24.87], [3.108, 0.879, 23.182], [8.39, 2.292, 22.717], [8.384, 8.539, 26.45], [3.127, 4.826, 21.572], [3.131, 9.688, 26.872], [1.379, 2.039, 24.862], [4.881, 3.287, 26.446], [10.134, 9.686, 26.875], [10.13, 7.244, 26.828], [1.391, 7.514, 22.706], [10.132, 5.877, 25.354], [1.388, 2.274, 22.719], [1.381, 3.29, 26.448], [6.634, 0.624, 25.344], [3.131, 5.878, 25.353], [6.713, 10.154, 21.538], [10.164, 5.226, 19.195], [4.862, 6.066, 21.269], [6.669, 0.873, 23.181], [6.623, 4.819, 21.581], [4.895, 7.45, 22.712], [4.87, 2.22, 22.698], [6.632, 4.436, 26.874], [8.364, 6.142, 21.276], [1.396, 6.132, 21.262], [10.128, 3.401, 23.009], [8.455, 8.931, 21.173], [10.132, 4.435, 26.876], [3.016, 10.116, 21.474], [3.13, 4.436, 26.876], [10.273, 7.808, 14.481], [6.051, 3.281, 14.192], [5.211, 8.71, 20.984], [4.422, 4.581, 17.277], [7.782, 2.645, 17.214], [7.709, 4.806, 13.639], [4.888, 3.614, 21.163], [8.625, 1.624, 14.042], [3.759, 4.668, 18.211], [3.862, 7.372, 15.204], [7.159, 6.294, 18.675], [0.707, 1.199, 18.306], [3.196, 8.641, 22.85], [8.421, 0.624, 14.601], [0.639, 2.348, 18.178], [8.24, 10.134, 15.168], [8.38, 3.69, 21.184], [0.88, 5.775, 14.63], [3.143, 3.391, 22.995], [8.9, 4.603, 16.676], [0.831, 1.195, 15.393], [7.111, 10.322, 19.082], [10.13, 8.645, 23.063], [5.273, 0.251, 15.447], [4.516, 0.995, 15.911], [7.606, 7.24, 18.201], [0.325, 6.792, 14.55], [8.35, 3.617, 16.943], [4.044, 8.915, 20.135], [1.084, 1.352, 14.271], [6.874, 4.046, 13.902], [4.726, 6.637, 14.966], [1.335, 1.497, 13.151], [0.754, 0.048, 18.453], [3.752, 1.728, 16.389], [0.335, 5.884, 18.501]]}, "structure_after_r2SCAN": {"cell_angstrom": [10.5, 10.5, 32.0], "elements": "O Si O O O O Si O O O Si O O Si O O Si Si Si O O Si O O O Si Si O Si O O O Si O O Si Si O O Si O Si O Si O O O O Si Si O O Si O O Si O O Si O O O O O O O Si O O O Si O O O Hf O O O O O Hf O O Hf O O Hf O O O Hf O O O Hf O O O Hf O Hf O O O O O O O O O O O Hf O O Hf Hf Hf O O Hf O O Hf Hf Hf Hf Hf Hf Hf O O O Hf Hf Hf O O O O O O Hf O O O O O O O O O C C C C O C O O O O O O O C O O C O C C O C C O O O O C", "tags": "010010001011001101110100101100110100100110001000000100100001011101101111112212221112112212212112212111222112122222112122222121222111111121111212111111111111111111111111111111111111", "positions_angstrom": [[7.891, 5.193, 6.263], [9.342, 1.799, 10.33], [6.822, 0.282, 7.993], [1.609, 0.13, 7.943], [1.865, 1.574, 10.229], [0.536, 1.276, 5.822], [8.693, 3.921, 6.927], [8.406, 7.182, 7.964], [3.514, 8.994, 11.9], [0.491, 7.145, 7.857], [8.817, 4.688, 10.038], [7.818, 1.715, 9.807], [2.058, 3.404, 5.313], [9.74, 7.282, 8.903], [9.683, 6.094, 10.046], [7.077, 8.93, 9.853], [4.563, 2.6, 8.202], [2.37, 7.986, 11.328], [3.269, 5.106, 11.411], [7.293, 5.005, 10.522], [5.439, 8.671, 7.696], [9.97, 9.348, 11.118], [3.94, 5.146, 5.174], [1.858, 6.798, 5.584], [3.037, 5.224, 9.805], [4.308, 0.776, 5.873], [6.031, 5.97, 10.883], [0.914, 8.71, 11.607], [6.03, 9.64, 8.847], [7.02, 7.79, 5.79], [6.027, 9.778, 12.1], [3.952, 1.1, 11.827], [7.302, 1.797, 8.259], [9.84, 8.736, 9.614], [4.41, 7.724, 5.428], [0.564, 7.515, 6.26], [7.103, 8.706, 11.464], [9.622, 7.086, 5.632], [4.414, 2.258, 5.124], [3.164, 2.232, 10.959], [9.822, 0.499, 11.22], [1.221, 1.483, 8.746], [6.127, 2.892, 8.299], [3.434, 6.524, 5.91], [4.876, 5.191, 11.737], [3.928, 3.719, 7.247], [5.436, 10.142, 5.516], [4.317, 1.161, 7.465], [8.194, 6.815, 6.384], [3.628, 3.622, 5.658], [8.135, 2.38, 6.975], [2.516, 6.469, 12.016], [0.884, 2.815, 6.242], [3.536, 6.479, 7.52], [10.135, 1.557, 8.947], [1.424, 10.497, 6.322], [8.848, 4.271, 8.488], [2.868, 0.084, 5.585], [5.616, 8.594, 6.079], [9.467, 3.379, 10.841], [0.703, 9.109, 6.003], [6.6, 7.202, 11.767], [2.803, 3.589, 11.806], [4.82, 10.153, 9.815], [10.112, 3.799, 6.154], [4.084, 2.66, 9.716], [3.657, 6.552, 9.1], [1.507, 2.741, 7.758], [5.232, 6.57, 9.58], [8.646, 8.866, 11.96], [4.57, 10.14, 11.432], [2.778, 7.778, 9.752], [1.708, 9.038, 21.026], [7.048, 6.213, 23.04], [10.559, 0.72, 25.196], [8.812, 10.104, 24.909], [10.567, 0.977, 23.031], [7.06, 9.782, 26.721], [8.81, 7.38, 24.717], [8.807, 2.131, 24.71], [10.557, 4.952, 21.454], [3.532, 4.876, 18.942], [1.426, 6.694, 17.696], [5.308, 8.634, 26.298], [10.564, 6.226, 23.036], [2.919, 8.144, 14.938], [1.808, 8.636, 26.302], [1.808, 4.858, 24.912], [1.803, 1.017, 21.043], [5.308, 10.105, 24.907], [8.808, 3.382, 26.296], [7.046, 3.492, 22.854], [8.809, 4.855, 24.91], [7.196, 5.433, 18.996], [8.798, 7.633, 22.569], [3.56, 2.089, 26.666], [3.563, 7.34, 26.674], [5.315, 0.886, 21.136], [7.059, 5.969, 25.201], [1.794, 3.787, 21.053], [10.536, 10.179, 21.456], [8.811, 1.032, 21.082], [5.306, 4.857, 24.91], [7.055, 7.341, 26.669], [7.058, 2.09, 26.664], [3.549, 6.221, 23.046], [7.427, 10.465, 17.819], [5.305, 7.382, 24.714], [7.019, 8.749, 22.782], [5.306, 2.131, 24.71], [10.555, 2.088, 26.669], [1.808, 10.106, 24.909], [3.558, 0.72, 25.195], [1.805, 7.384, 24.72], [3.533, 0.982, 23.024], [8.809, 2.396, 22.576], [8.81, 8.634, 26.3], [3.552, 4.934, 21.445], [3.557, 9.782, 26.722], [1.805, 2.133, 24.712], [5.307, 3.382, 26.296], [10.56, 9.78, 26.725], [10.556, 7.338, 26.678], [1.807, 7.625, 22.549], [10.558, 5.972, 25.204], [1.812, 2.373, 22.568], [1.807, 3.384, 26.298], [7.06, 0.718, 25.194], [3.557, 5.972, 25.202], [7.117, 10.264, 21.416], [10.612, 5.313, 19.017], [5.283, 6.19, 21.112], [7.086, 0.987, 23.043], [7.044, 4.922, 21.442], [5.313, 7.564, 22.569], [5.295, 2.333, 22.558], [7.058, 4.53, 26.724], [8.798, 6.262, 21.11], [1.818, 6.249, 21.092], [10.556, 3.506, 22.864], [8.836, 9.049, 21.035], [10.558, 4.529, 26.726], [3.442, 10.233, 21.321], [3.556, 4.53, 26.726], [10.437, 7.014, 14.397], [5.15, 3.259, 14.269], [5.599, 8.856, 20.825], [4.996, 4.693, 17.155], [7.825, 2.832, 16.715], [7.09, 4.496, 13.95], [5.312, 3.73, 21.014], [7.873, 1.306, 13.916], [4.283, 4.78, 18.058], [3.847, 7.463, 14.799], [7.763, 6.421, 18.707], [0.157, 1.286, 18.683], [3.613, 8.737, 22.678], [7.756, 0.245, 14.383], [0.22, 2.394, 18.378], [7.664, 9.683, 14.838], [8.808, 3.801, 21.041], [1.305, 5.17, 14.725], [3.565, 3.502, 22.848], [9.123, 4.741, 16.495], [0.152, 1.298, 15.577], [7.195, 10.407, 18.907], [10.544, 8.746, 22.882], [4.924, 0.36, 15.432], [4.128, 1.051, 15.919], [8.292, 7.38, 18.34], [0.619, 6.094, 14.562], [8.478, 3.783, 16.61], [4.478, 9.108, 19.921], [0.663, 1.42, 14.54], [6.117, 3.879, 14.106], [4.77, 6.776, 14.666], [1.179, 1.534, 13.502], [0.072, 0.151, 18.962], [3.326, 1.732, 16.412], [0.788, 6.021, 18.38]]}, "run_times": ["melt and quench of 2 cells with the learned potential PET-MAD, 64 runs (180 atoms): 2,877 to 6,051 s each on 4 vCPUs (AMD EPYC, Intel Xeon).", "r²SCAN relaxation, 117 runs (180 atoms): 285 to 1,718 s each on 16 vCPUs (AMD EPYC, Intel Xeon).", "HSE06 single point, 3 runs (180 atoms): 545 to 676 s each on 16 vCPUs (AMD EPYC).", "r²SCAN relaxation, 4 runs (180 atoms): 902 to 1,943 s each on 16 vCPUs (AMD EPYC, Intel Xeon)."]}